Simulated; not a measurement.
{"formula": "CrTi(PO4)2", "space_group": "P1", "property": "electric field gradients and quadrupole couplings", "method": {"name": "r²SCAN+U (U = 1 eV on Cr and 1.4 eV on Ti)", "program": "dft", "known_error": "In our tests on 74 crystals, none a known magnet or with a U, 83 quadrupole couplings lay typically 10% from the measured ones, but small ones can be far off, and in four salts with nearly degenerate d orbitals Fe's Mössbauer splittings were mostly 1.6 to 3 times too large."}, "notes": ["The gradients are for atoms at rest. Vzz is the tensor's principal value of largest size. A coupling is the size of eQVzz/h, for the isotope's tabulated quadrupole moment Q (Stone, IAEA, INDC(NDS)-0833, 2021). A site's number counts its element's sites in the structure's order.", "The gradients are those of the magnetic state, whose order, uneven filling of the orbitals or slight distortion can give a site a gradient or an asymmetry that the structure's symmetry forbids. Where it makes a site's atoms differ, the largest is given. An NQR line leaves out the hyperfine field of that order, which would split it.", "The remaining notes are on the crystal's structure and ground state.", "In our tests on oxides, the gap in r²SCAN with a U missed measured ones by 0.5 eV on average, and was about as often too wide as too narrow.", "r²SCAN+U can choose the wrong magnetic order, or give one to a crystal that really has none."], "caution": "Some of these results are doubtful; see the notes after them.", "structure": {"cell": {"a": 8.447, "b": 8.545, "c": 8.586, "alpha": 60.31, "beta": 61.48, "gamma": 59.45}, "sites": [["Cr", "1a", 0, 0, 0], ["Cr", "1a", 0.0794, 0.6383, 0.6393], ["Cr", "1a", 0.5037, 0.4946, 0.5021], ["Ti", "1a", 0.4381, 0.854, 0.8525], ["Ti", "1a", 0.5611, 0.1437, 0.1471], ["Ti", "1a", 0.9253, 0.3593, 0.3576], ["P", "1a", 0.2362, 0.2486, 0.9608], ["P", "1a", 0.2449, 0.5474, 0.2505], ["P", "1a", 0.2574, 0.9469, 0.5382], ["P", "1a", 0.7453, 0.0416, 0.4625], ["P", "1a", 0.756, 0.453, 0.7541], ["P", "1a", 0.7671, 0.7544, 0.0279], ["O", "1a", 0.0703, 0.1052, 0.5073], ["O", "1a", 0.0588, 0.3031, 0.1176], ["O", "1a", 0.0607, 0.5164, 0.3121], ["O", "1a", 0.2334, 0.7429, 0.0866], ["O", "1a", 0.227, 0.0848, 0.9353], ["O", "1a", 0.2578, 0.9223, 0.7277], ["O", "1a", 0.2587, 0.4086, 0.7708], ["O", "1a", 0.2821, 0.7497, 0.5494], ["O", "1a", 0.2768, 0.5485, 0.4125], ["O", "1a", 0.4314, 0.9964, 0.3759], ["O", "1a", 0.4207, 0.1783, 1.0094], ["O", "1a", 0.4209, 0.3847, 0.1812], ["O", "1a", 0.5763, 0.6107, 0.8277], ["O", "1a", 0.5807, 0.828, 0.9812], ["O", "1a", 0.5698, 0.9923, 0.621], ["O", "1a", 0.7236, 0.45, 0.5934], ["O", "1a", 0.7191, 0.2376, 0.4554], ["O", "1a", 0.7448, 0.5934, 0.2172], ["O", "1a", 0.7428, 0.0717, 0.2714], ["O", "1a", 0.7755, 0.9161, 0.0576], ["O", "1a", 0.7689, 0.2562, 0.9166], ["O", "1a", 0.9375, 0.4876, 0.6937], ["O", "1a", 0.9436, 0.703, 0.8688], ["O", "1a", 0.9323, 0.8821, 0.4905]], "relaxed_in": "r²SCAN+U (U = 1 eV on Cr and 1.4 eV on Ti)", "starting_structure": "a calculated one from the Materials Project"}, "values": {"sites": {"Cr1": {"Vzz_1e21_V_per_m2": -8.32, "asymmetry": 0.58, "isotope": "53Cr", "quadrupole_coupling_size_MHz": 30.2, "highest_NQR_line_MHz": 15.9}, "Cr2": {"Vzz_1e21_V_per_m2": -2.2, "asymmetry": 0.57, "isotope": "53Cr", "quadrupole_coupling_size_MHz": 7.99, "highest_NQR_line_MHz": 4.21}, "Cr3": {"Vzz_1e21_V_per_m2": -9.02, "asymmetry": 0.56, "isotope": "53Cr", "quadrupole_coupling_size_MHz": 32.7, "highest_NQR_line_MHz": 17.2}, "Ti1": {"Vzz_1e21_V_per_m2": -2.74, "asymmetry": 0.67, "Vzz_axis": "towards a neighbouring O", "isotope": "49Ti", "quadrupole_coupling_size_MHz": 16.4, "highest_NQR_line_MHz": 3.34}, "Ti2": {"Vzz_1e21_V_per_m2": -3.11, "asymmetry": 0.59, "Vzz_axis": "towards a neighbouring O", "isotope": "49Ti", "quadrupole_coupling_size_MHz": 18.6, "highest_NQR_line_MHz": 3.84}, "Ti3": {"Vzz_1e21_V_per_m2": -7.89, "asymmetry": 0.11, "Vzz_axis": "at 64° to its shortest bond (to O)", "isotope": "49Ti", "quadrupole_coupling_size_MHz": 47.1, "highest_NQR_line_MHz": 10.1}, "P1": {"Vzz_1e21_V_per_m2": -2.65, "asymmetry": 0.17}, "P2": {"Vzz_1e21_V_per_m2": -1.87, "asymmetry": 0.56}, "P3": {"Vzz_1e21_V_per_m2": -1.92, "asymmetry": 0.7}, "P4": {"Vzz_1e21_V_per_m2": -2.1, "asymmetry": 0.65}, "P5": {"Vzz_1e21_V_per_m2": -2.0, "asymmetry": 0.58}, "P6": {"Vzz_1e21_V_per_m2": -2.64, "asymmetry": 0.24}, "O1": {"Vzz_1e21_V_per_m2": 9.38, "asymmetry": 0.02, "isotope": "17O", "quadrupole_coupling_size_MHz": 5.81, "highest_NQR_line_MHz": 1.74}, "O2": {"Vzz_1e21_V_per_m2": 9.35, "asymmetry": 0.07, "isotope": "17O", "quadrupole_coupling_size_MHz": 5.79, "highest_NQR_line_MHz": 1.74}, "O3": {"Vzz_1e21_V_per_m2": 9.26, "asymmetry": 0.07, "isotope": "17O", "quadrupole_coupling_size_MHz": 5.73, "highest_NQR_line_MHz": 1.72}, "O4": {"Vzz_1e21_V_per_m2": 9.65, "asymmetry": 0.68, "isotope": "17O", "quadrupole_coupling_size_MHz": 5.97, "highest_NQR_line_MHz": 1.67}, "O5": {"Vzz_1e21_V_per_m2": 9.55, "asymmetry": 0.74, "isotope": "17O", "quadrupole_coupling_size_MHz": 5.91, "highest_NQR_line_MHz": 1.63}, "O6": {"Vzz_1e21_V_per_m2": 9.47, "asymmetry": 0.41, "isotope": "17O", "quadrupole_coupling_size_MHz": 5.86, "highest_NQR_line_MHz": 1.7}, "O7": {"Vzz_1e21_V_per_m2": 9.8, "asymmetry": 0.58, "isotope": "17O", "quadrupole_coupling_size_MHz": 6.07, "highest_NQR_line_MHz": 1.72}, "O8": {"Vzz_1e21_V_per_m2": 9.61, "asymmetry": 0.86, "isotope": "17O", "quadrupole_coupling_size_MHz": 5.95, "highest_NQR_line_MHz": 1.61}, "O9": {"Vzz_1e21_V_per_m2": 9.71, "asymmetry": 0.77, "isotope": "17O", "quadrupole_coupling_size_MHz": 6.01, "highest_NQR_line_MHz": 1.65}, "O10": {"Vzz_1e21_V_per_m2": 9.87, "asymmetry": 0.15, "isotope": "17O", "quadrupole_coupling_size_MHz": 6.11, "highest_NQR_line_MHz": 1.82}, "O11": {"Vzz_1e21_V_per_m2": 9.55, "asymmetry": 0.04, "isotope": "17O", "quadrupole_coupling_size_MHz": 5.91, "highest_NQR_line_MHz": 1.77}, "O12": {"Vzz_1e21_V_per_m2": 9.83, "asymmetry": 0.06, "isotope": "17O", "quadrupole_coupling_size_MHz": 6.08, "highest_NQR_line_MHz": 1.82}, "O13": {"Vzz_1e21_V_per_m2": 9.61, "asymmetry": 0.06, "isotope": "17O", "quadrupole_coupling_size_MHz": 5.95, "highest_NQR_line_MHz": 1.78}, "O14": {"Vzz_1e21_V_per_m2": 9.42, "asymmetry": 0.04, "isotope": "17O", "quadrupole_coupling_size_MHz": 5.83, "highest_NQR_line_MHz": 1.75}, "O15": {"Vzz_1e21_V_per_m2": 9.69, "asymmetry": 0.15, "isotope": "17O", "quadrupole_coupling_size_MHz": 6.0, "highest_NQR_line_MHz": 1.79}, "O16": {"Vzz_1e21_V_per_m2": 9.81, "asymmetry": 0.51, "isotope": "17O", "quadrupole_coupling_size_MHz": 6.07, "highest_NQR_line_MHz": 1.74}, "O17": {"Vzz_1e21_V_per_m2": 9.78, "asymmetry": 0.54, "isotope": "17O", "quadrupole_coupling_size_MHz": 6.05, "highest_NQR_line_MHz": 1.73}, "O18": {"Vzz_1e21_V_per_m2": 9.44, "asymmetry": 0.33, "isotope": "17O", "quadrupole_coupling_size_MHz": 5.84, "highest_NQR_line_MHz": 1.72}, "O19": {"Vzz_1e21_V_per_m2": 9.4, "asymmetry": 0.43, "isotope": "17O", "quadrupole_coupling_size_MHz": 5.82, "highest_NQR_line_MHz": 1.69}, "O20": {"Vzz_1e21_V_per_m2": 9.52, "asymmetry": 0.78, "isotope": "17O", "quadrupole_coupling_size_MHz": 5.89, "highest_NQR_line_MHz": 1.62}, "O21": {"Vzz_1e21_V_per_m2": 9.53, "asymmetry": 0.75, "isotope": "17O", "quadrupole_coupling_size_MHz": 5.9, "highest_NQR_line_MHz": 1.63}, "O22": {"Vzz_1e21_V_per_m2": 10.7, "asymmetry": 0.21, "isotope": "17O", "quadrupole_coupling_size_MHz": 6.62, "highest_NQR_line_MHz": 1.97}, "O23": {"Vzz_1e21_V_per_m2": 10.8, "asymmetry": 0.19, "isotope": "17O", "quadrupole_coupling_size_MHz": 6.66, "highest_NQR_line_MHz": 1.98}, "O24": {"Vzz_1e21_V_per_m2": 10.7, "asymmetry": 0.17, "isotope": "17O", "quadrupole_coupling_size_MHz": 6.6, "highest_NQR_line_MHz": 1.97}}}, "ground_state": {"method": "r²SCAN+U", "program": "dft", "energy_above_hull_meV_per_atom": 33, "magnetic_order": "antiferromagnetic", "kind_of_order_is_decided_in_this_method": false}, "notes_on_the_results": {"notes": ["Where the asymmetry is near 1, Vzz's sign and axis say little.", "The remaining notes are on the crystal's structure and ground state.", "The magnetic order is undecided, since the lowest states are too close to rank with confidence.", "The electrons with a U may settle in several states, and this is the lowest that a search found in this cell."]}, "run_times": {"this_property": ["r²SCAN+U single point with electric field gradients (72 atoms, 72 k-points, spin-polarised): 10 min on 16 vCPUs (AMD EPYC)."]}}